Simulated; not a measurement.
{"formula": "Sr2NI", "space_group": "R-3m", "property": "Seebeck coefficient against doping and temperature", "of": {"carriers": "holes"}, "method": {"name": "Boltzmann equation at a constant relaxation time, on HSE06's bands with spin–orbit coupling, as our own script fitted them to its levels and r²SCAN's", "program": "The DFT code and BoltzTraP2 26.3.1", "known_error": "In our only tests with gaps over 1 eV in r²SCAN, on three oxides and TiCoSb, whose gaps reach 2.2 eV, it fell short of all 14 measured coefficients, typically by a third."}, "notes": ["BoltzTraP2 interpolated the bands from 175 k-points that symmetry leaves distinct, and misses further points near the edges by about 1 meV.", "Each mass is that of one parabolic band with as many holes and the same conductivity or Seebeck coefficient.", "The values without an axis are for grains of all orientations side by side.", "While one sign of carrier conducts, the coefficient depends on how the relaxation time changes with energy, and not on its length. The second set of values has scattering in proportion to the density of states, which in doped crystals missed measurements by more, nearly always falling short, and sometimes had the wrong sign.", "Doping only moves the Fermi level in the static crystal's bands, which is crude at 10²¹ per cm³. Phonon drag and polarons are left out, and whether the crystal can be so doped or so heated isn't calculated.", "The remaining notes are on the crystal's structure and ground state.", "The gap in r²SCAN+rVV10 is typically 20 to 30% too narrow, by our tests."], "caution": "Some of these results are doubtful; see the notes after them.", "structure": {"cell": {"a": 3.994, "c": 23.087}, "sites": [["Sr", "6c", 0, 0, 0.2765], ["N", "3a", 0, 0, 0], ["I", "3b", 0, 0, 0.5]], "relaxed_in": "r²SCAN+rVV10", "starting_structure": "a measured one from the Crystallography Open Database"}, "values": {"net_doping_per_cm3": [1e+18, 1e+19, 1e+20, 1e+21], "seebeck_coefficient_microvolt_per_K": {"300 K": [838, 640, 441, 242], "600 K": [891, 693, 494, 296], "900 K": [918, 720, 522, 323]}, "seebeck_coefficient_with_scattering_by_density_of_states_microvolt_per_K": {"300 K": [830, 632, 435, 244], "600 K": [897, 699, 501, 303], "900 K": [933, 735, 537, 338]}, "seebeck_coefficient_by_axis_microvolt_per_K": {"a": {"300 K": [841, 642, 444, 245], "600 K": [892, 694, 496, 297], "900 K": [919, 721, 522, 323]}, "c": {"300 K": [800, 602, 404, 207], "600 K": [867, 669, 471, 274], "900 K": [912, 715, 517, 320]}}, "conductivity_over_relaxation_time_1e18_per_ohm_m_s": {"300 K": [0.003, 0.03, 0.3, 2.9], "600 K": [0.0026, 0.026, 0.26, 2.6], "900 K": [0.0024, 0.024, 0.24, 2.4]}, "conductivity_over_relaxation_time_by_axis_1e18_per_ohm_m_s": {"a": {"300 K": [0.0042, 0.042, 0.42, 4.0], "600 K": [0.0037, 0.037, 0.37, 3.6], "900 K": [0.0035, 0.035, 0.35, 3.5]}, "c": {"300 K": [0.00064, 0.0064, 0.064, 0.58], "600 K": [0.00043, 0.0043, 0.043, 0.42], "900 K": [0.00038, 0.0038, 0.038, 0.37]}}, "fermi_level_below_the_valence_band_top_eV": {"300 K": [-0.2, -0.14, -0.08, -0.02], "600 K": [-0.44, -0.32, -0.2, -0.08], "900 K": [-0.69, -0.51, -0.33, -0.15]}, "conductivity_mass_in_electron_masses": {"300 K": [9.4, 9.4, 9.5, 9.8], "600 K": [11, 11, 11, 11], "900 K": [12, 12, 12, 12]}, "seebeck_mass_in_electron_masses": {"300 K": [14, 14, 14, 14], "600 K": [11, 11, 11, 11], "900 K": [9.0, 9.0, 9.0, 8.8]}, "highest_power_factor_over_relaxation_time_1e10_W_per_m_K2_s": {"300 K": 17, "600 K": 22, "900 K": 25}, "doping_at_that_power_factor_per_cm3": {"300 K": 1e+21, "600 K": 1e+21, "900 K": 1e+21}, "seebeck_coefficient_at_that_power_factor_microvolt_per_K": {"300 K": 242, "600 K": 296, "900 K": 323}, "gap_of_these_bands_eV": 2.83}, "ground_state": {"method": "r²SCAN+rVV10", "program": "dft", "energy_above_hull_meV_per_atom": 0, "magnetic_order": "none"}, "notes_on_the_results": {"notes": ["The holes are so heavy that they may hop rather than move in bands, which the calculation assumes.", "The bands are r²SCAN's, corrected by a fit to HSE06's own levels at 58 k-points. Near the edges the fit misses a point that is left out of it by about 2 meV, on average.", "The bands have a gap of 2.83 eV, against a gap of 2.22 eV in r²SCAN with spin–orbit coupling.", "Within 0.3 eV of their top, the valence bands have maxima at the zone-boundary point k = (0, 0.5, 1) (3 valleys), at the zone-boundary point k = (0, 0.5, 1) (3 valleys, 0.08 eV lower), at Γ (one valley, 0.15 eV lower) and at Γ (one valley, 0.25 eV lower). Here k is in the reciprocal axes of the conventional cell. Valleys with a barrier of under 15 meV between them count as one.", "The highest power factor is sought among the dopings of 10¹⁷ to 10²¹ per cm³ that give the coefficient the carriers' own sign, and leave the Fermi level within 0.5 eV of the gap. At 300, 600 and 900 K it is still rising at one of those limits."]}, "run_times": {"this_property": ["r²SCAN single point, 2 runs (4 atoms): 4 s (100 k-points) and 4 s (432 k-points) on 4 vCPUs (AMD EPYC).", "r²SCAN single point with band energies, 3 runs (4 atoms, 100 k-points): from 4 s (bands at 39 k-points) to 6 s (bands at 80 k-points) on 4 vCPUs (AMD EPYC), summing to 15 s.", "r²SCAN+SOC single point with band energies, 5 runs (4 atoms, 100 k-points): from 7 s (bands at 10 k-points) to 17 s (bands at 49 k-points) on 4 vCPUs (Intel Xeon), summing to 55 s.", "r²SCAN+SOC single point with band energies (4 atoms, 100 k-points, bands at 91 k-points): 8 s on 16 vCPUs (AMD EPYC).", "Gaussian-process model of a hybrid's correction to the bands, 3 runs: 1 s each on 4 vCPUs (AMD EPYC), summing to 3 s.", "HSE06+SOC single point with band energies, 2 runs (4 atoms, 50 k-points, light settings): 40 s (bands at 28 k-points) and 43 s (bands at 20 k-points) on 16 vCPUs (AMD EPYC).", "BoltzTraP2, band interpolation and Boltzmann transport (4 atoms, 4 bands, 175 irreducible k-points): 6 s on 4 vCPUs (AMD EPYC).", "BoltzTraP2, band interpolation and search for valleys (4 atoms, 4 bands, 175 irreducible k-points): 4 s on 4 vCPUs (AMD EPYC).", "Together these used 30 vCPU-minutes."]}}